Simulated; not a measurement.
{"formula": "K2(HF)4(HF2)F", "space_group": "P2_1/c", "property": "refractive index and optical absorption", "method": {"name": "r²SCAN by independent particles, moved to HSE06's gap, without excitons, local fields, phonons or spin–orbit coupling", "program": "dft", "known_error": "In our tests on 54 crystals with direct gaps over 1.2 eV, it missed the refractive index measured below the gap by 3% on average, while Abbe numbers were about a quarter too high, and absorption near the edge was often only half the measured."}, "notes": ["The onsets rest on HSE06's gap, which is too narrow in such halides, and leave out excitons, which lower a real edge and so take back part of that error. In our tests on five, that gap lay from 1.5 eV under the measured edge of absorption to 0.3 above it.", "The remaining notes are on the crystal's structure and ground state.", "The gap of a halide in r²SCAN is typically 25 to 35% too narrow, by our tests."], "structure": {"cell": {"a": 9.928, "b": 8.264, "c": 8.253, "beta": 101.79}, "sites": [["K", "4e", -0.0029, 0.2493, -0.001], ["K", "4e", 0.4625, 0.734, 0.3653], ["H", "4e", 0.1514, 0.4949, 0.7892], ["H", "4e", 0.1588, 0.5295, 0.2887], ["H", "4e", 0.2879, 0.5174, 0.0246], ["H", "4e", 0.2691, 0.1991, 0.8171], ["H", "4e", 0.2848, 0.5212, 0.62], ["F", "4e", 0.1501, 0.0049, 0.4247], ["F", "4e", 0.1435, 0.1266, 0.7844], ["F", "4e", 0.1506, 0.0048, 0.1492], ["F", "4e", 0.1674, 0.6531, 0.2913], ["F", "4e", 0.3605, 0.2538, 0.8416], ["F", "4e", 0.378, 0.5469, 0.6056], ["F", "4e", 0.3798, 0.5422, 0.0858]], "relaxed_in": "r²SCAN", "starting_structure": "a measured one from the Crystallography Open Database"}, "values": {"refractive_index_at_long_wavelengths": 1.33, "electronic_permittivity": 1.78, "refractive_index_at_589_nm": 1.34, "refractive_index_at_589_nm_by_polarisation": {"along b": 1.33, "along c": 1.33, "perpendicular to the bc plane": 1.35}, "birefringence_at_long_wavelengths": 0.018, "birefringence_at_589_nm": 0.019, "abbe_number": 130, "onset_of_direct_absorption_at_1_per_μm_eV": 9.98, "onset_above_band_gap_eV": 0.36, "onset_of_direct_absorption_at_10_per_μm_eV": 10.61, "direct_absorption_at_589_nm_per_μm": 0, "efficiency_of_an_ideal_solar_cell_0.5_μm_thick_by_direct_absorption_percent": 0.0}, "ground_state": {"method": "r²SCAN", "program": "dft", "energy_above_hull_meV_per_atom": 0, "magnetic_order": "none"}, "notes_on_the_results": {"notes": ["Every transition is moved up by 1.45 eV, which makes the least direct gap 9.62 eV, as in HSE06. That is also its band gap.", "The transition across r²SCAN's least direct gap, at Γ, is weak: its Kane energy 2|p|²/m is 0.04 eV, as a mean over polarisations. That is summed over the 4 transitions within about 0.03 eV of the lowest. The first transition at that point whose mean Kane energy is 1 eV or more lies 0.39 eV higher.", "Direct absorption that is under 1 per μm, but can still matter in a thick piece, begins at the least direct gap of 9.62 eV.", "Some polarisation reaches 1 per μm at 9.85 eV, and at 10.12 eV all of them do, a spread of 0.27 eV. The first polarisation lies along b and the last perpendicular to the ab plane, 90° apart.", "Up to 17 eV, the mean ε₂, smoothed by 0.1 eV, has a peak of 1.2 at 14.7 eV."]}, "run_times": {"this_property": ["HSE06 single point with band energies (56 atoms, 12 k-points, bands at 7 k-points): 28 s on 32 vCPUs (AMD EPYC).", "r²SCAN single point with independent-particle optics (56 atoms, 30 k-points, 324 bands, k·p interpolation between the k-points): 77 s on 16 vCPUs (AMD EPYC).", "r²SCAN single point with independent-particle optics (56 atoms, 30 k-points, 1 k-point for the optics, 123 empty bands): 21 s on 16 vCPUs (AMD EPYC).", "Together these used 41 vCPU-minutes."]}}